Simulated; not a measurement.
{"formula": "Pb3SnBr6Cl2", "space_group": "C2/m", "property": "Mössbauer parameters", "of": {"nucleus": "119Sn"}, "method": {"name": "r²SCAN+rVV10", "program": "dft", "known_error": "In our tests its isomer shifts missed 27 measured ones by 0.12 mm/s on average, and its splittings were typically a quarter off, and too large for tin(II)."}, "notes": ["The parameters are for atoms at rest. Velocities are for the γ ray of 23.87 keV. The splitting has the sign of eQVzz, for the excited level's tabulated quadrupole moment Q of −132 mb (Stone, IAEA, INDC(NDS)-0833, 2021).", "The isomer shift is against CaSnO₃ or SnO₂, from the density at the nucleus by a straight line that is fitted to the measured shifts of 27 sites. How well it ranks similar crystals hasn't been tested.", "Spin–orbit coupling is left out, which can move the gradients at and beside Pb and Sn. In our tests it moved some heavy elements' by next to nothing, and Bi's in Bi₂Se₃ by over half.", "The remaining notes are on the crystal's structure and ground state.", "Without spin–orbit coupling, the gap in r²SCAN+rVV10 of a halide of Tl or Pb is typically about 10% too narrow.", "With spin–orbit coupling a gap in r²SCAN+rVV10 is usually too narrow, so it needn't be nearer the real one than the gap without."], "values": {"sites": {"Sn": {"isomer_shift_mm_per_s": 4.24, "quadrupole_splitting_mm_per_s": -0.11, "Vzz_1e21_V_per_m2": 1.29, "asymmetry": 0.49, "Vzz_axis": "at 50° to its shortest bond (to Br)"}}}, "structure": {"cell": {"a": 14.721, "b": 8.697, "c": 6.464, "beta": 93.2}, "sites": [["Pb", "2a", 0, 0, 0], ["Pb", "4f", 0.25, 0.25, 0.5], ["Sn", "2d", 0, 0.5, 0.5], ["Br", "4i", 0.3403, 0, 0.7642], ["Br", "8j", 0.0867, 0.2545, 0.7622], ["Cl", "4i", 0.168, 0, 0.2567]], "relaxed_in": "r²SCAN+rVV10", "starting_structure": "a calculated one from the Alexandria database"}, "ground_state": {"method": "r²SCAN+rVV10", "program": "dft", "energy_above_hull_meV_per_atom": 72, "magnetic_order": "none"}, "notes_on_the_results": {"notes": ["By Löwdin's projections, Sn's valence shell holds 1.97 s and 1.44 p electrons, of which the p orbital along the axis of Vzz holds 0.47 electrons, and the two across it 0.49 each on average. These counts move charge from anions to cations, so they compare only between sites with like neighbours, and to about 0.03 electron. In our tests an imbalance of under 0.2 electron followed the gradient poorly. In a few test crystals an s electron was worth about +3.6 mm/s of shift, and a p electron −0.4."]}, "run_times": {"this_property": ["r²SCAN+rVV10 single point with electric field gradients (12 atoms, 105 k-points): 9 s on 16 vCPUs (Intel Xeon).", "r²SCAN+rVV10 single point (12 atoms, 105 k-points): 14 s on 16 vCPUs (Intel Xeon).", "Together these used 6.1 vCPU-minutes."]}}